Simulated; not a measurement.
{"formula": "Ru2Ge3", "space_group": "P-4c2", "property": "relaxed structure and ground state", "method": {"name": "vdW-DF3-opt2", "program": "VASP 6.6.1", "in_general": "The crystal is relaxed with density functional theory in VASP, a plane-wave PAW code, using vdW-DF3-opt2, a nonlocal van der Waals functional, with spin. DFT starts from a learned potential's guess (PET-MAD or PET-OMat) where that lies near the starting structure, and from the starting structure too where the guess goes far. A few collinear magnetic orders are tried wherever a moment survives, and the relaxation keeps the starting symmetry unless such an order lowers it. All this is at 0 K, for perfectly ordered crystals, without zero-point energy, spin–orbit coupling or a Hubbard U. VASP gives the energies, forces and stresses, and our own optimiser moves the atoms and the cell, with the stress corrected for the finite cutoff."}, "structure": {"cell": {"a": 5.749, "c": 9.309}, "sites": [["Ru", "2a", 0, 0, 0.25], ["Ru", "2d", 0.5, 0.5, 0], ["Ru", "4i", 0, 0.5, 0.1237], ["Ge", "4e", 0.3267, 0.3267, 0.25], ["Ge", "8j", 0.1514, 0.2814, 0.9151]], "relaxed_in": "vdW-DF3-opt2", "starting_structure": "a calculated one from the Materials Project", "before_relaxation": {"space_group": "P-4c2", "cell": {"a": 5.739, "c": 9.28}, "sites": [["Ru", "2a", 0, 0, 0.25], ["Ru", "2d", 0.5, 0.5, 0], ["Ru", "4i", 0, 0.5, 0.1235], ["Ge", "4e", 0.3267, 0.3267, 0.25], ["Ge", "8j", 0.1515, 0.2824, 0.9144]]}}, "values": {"volume_Å3_per_atom": 15.38, "density_g_per_cm3": 9.07, "formation_energy_eV_per_atom": -0.319, "band_gap_eV": 0.38, "least_direct_gap_eV": 0.38, "magnetic_order": "none"}, "notes_on_the_results": {"notes": ["Relaxed Ru₂Ge₃: space group P-4c2, 20 atoms in the primitive cell, 15.38 Å³ per atom, 9.07 g/cm³", "Neighbours: Ru1 has 6 Ge (4 at 2.40 and 2 at 2.66 Å) and 4 Ru at 3.11 Å. Ru2 has 8 Ge (4 at 2.49 and 4 at 2.72 Å) and 4 Ru at 3.10 Å. Ru3 has 8 Ge (6 at 2.43 to 2.60 and 2 at 3.11 Å) and 4 Ru (2 at 3.10 and 2 at 3.11 Å). Ge1 has 5 Ru (2 at 2.43, 1 at 2.66 and 2 at 2.72 Å) and 3 Ge (1 at 2.82 and 2 at 2.91 Å). Ge2 has 5 Ru (4 at 2.40 to 2.60 and 1 at 3.11 Å) and 4 Ge (1 at 2.91, 2 at 3.04 and 1 at 3.06 Å).", "Formation energy: −0.319 eV per atom, from hcp Ru (space group P6_3/mmc) and Ge (space group Fd-3m).", "Magnetism: no moments survive from a start with parallel spins.", "Band gap (vdW-DF3-opt2): 0.38 eV, direct, at Γ."]}, "run_times": {"this_calculation": ["VASP, vdW-DF3-opt2 single point, 2 runs (20 atoms): 75 s (16 k-points, spin-polarised, light settings) and 2.0 min (64 k-points) on 32 vCPUs (AMD EPYC).", "The learned potential PET-OMat, finite-difference Hessian to precondition DFT's relaxation (20 atoms): 10 s on 4 vCPUs (AMD EPYC).", "VASP, vdW-DF3-opt2 relaxation (20 atoms, 36 k-points, 4 steps): 4.7 min on 32 vCPUs (AMD EPYC).", "VASP, vdW-DF3-opt2 single point with band energies (20 atoms, 64 k-points, bands at 75 k-points): 6.4 min on 32 vCPUs (AMD EPYC).", "Together these used 7.7 vCPU-hours."]}}